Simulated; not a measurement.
{"formula": "Ca2Rh3Cu", "space_group": "R-3m", "property": "plasma frequency and Fermi velocity", "method": {"name": "r²SCAN", "program": "The DFT code and BoltzTraP2 26.3.1", "known_error": "In our tests on 28 metals, its plasma frequencies missed the measured ones by 13% in the median and were mostly too high, most of all in the magnets Fe and FeSn, at 1.7 and 2.6 times the measured."}, "notes": ["BoltzTraP2 interpolated the bands from 290 irreducible k-points. The sums over the Fermi surface are at 300 K, without spin–orbit coupling. The plasma frequency is Drude's, unscreened. All electrons are taken to have one mean free path λ, which isn't calculated. Correlations that make electrons heavier are left out.", "These are the figures of the magnetic order that is given, and can change much with that order."], "caution": "The crystal's structure or ground state is in some doubt; see the notes after the results.", "structure": {"cell": {"a": 5.326, "c": 12.676}, "sites": [["Ca", "6c", 0, 0, 0.3762], ["Rh", "9d", 0.5, 0, 0.5], ["Cu", "3a", 0, 0, 0]], "relaxed_in": "r²SCAN", "starting_structure": "a calculated one from the Alexandria database"}, "values": {"plasma_frequency_eV": 3.49, "rms_fermi_velocity_1e5_m_per_s": 3.49, "resistivity_times_mean_free_path_1e-16_ohm_m2": 16.3, "lowest_plasma_frequency_eV": 1.33, "highest_plasma_frequency_eV": 4.17, "resistivity_times_mean_free_path_along_best_axis_1e-16_ohm_m2": 11.7, "resistivity_times_mean_free_path_along_worst_axis_1e-16_ohm_m2": 79.4}, "ground_state": {"method": "r²SCAN", "program": "dft", "energy_above_hull_meV_per_atom": 0, "magnetic_order": "antiferromagnetic", "kind_of_order_is_decided_in_this_method": false}, "notes_on_the_results": {"notes": ["The plasma frequency is 4.17 eV in the ab plane and 1.33 along c, with a root mean square of 3.49. On their own k-mesh, these sums have 0.66 states per eV and atom at the Fermi level.", "The resistivity times λ is 11.7 × 10⁻¹⁶ Ω m² in the ab plane and 79.4 along c, with a harmonic mean of 16.3.", "The remaining notes are on the crystal's structure and ground state.", "The magnetic order is undecided, since the lowest states are too close to rank with confidence. DFT often gives a metal weak moments that the real one lacks, so this one's may not be real.", "The ground state leaves out spin–orbit coupling, which is strong on Rh, and can change or remove the moments, and with them the order and any gap."]}, "run_times": {"this_property": ["r²SCAN single point with band energies, 5 runs (12 atoms, 512 k-points, spin-polarised): from 21 s (bands at 48 k-points) to 79 s (bands at 320 k-points) on 16 vCPUs (AMD EPYC), summing to 4.0 min.", "BoltzTraP2, band interpolation and Boltzmann transport, 3 runs (12 atoms, 24 bands): from 8 s (290 irreducible k-points) to 9 s (132 irreducible k-points) on 4 vCPUs (Intel Xeon), summing to 26 s.", "Together these used 65 vCPU-minutes."]}}